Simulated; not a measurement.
{"formula": "C11H8BrN3O3", "space_group": "P2_1", "property": "Bader charges", "method": {"name": "r²SCAN+rVV10, with Bader's analysis of the density", "program": "our DFT code", "known_error": "In our tests on over 100 crystals, our DFT code's and VASP's mean charges of an element differed by 0.01 e in the median, and by about 0.3 e at most, in perchlorates, where our DFT code's match a calculation with all the electrons."}, "notes": ["Sites are numbered by element in the order of the structure's list, and are given only where an element's atoms differ by 0.05 e or more.", "A Bader charge is not an oxidation state: in a salt it's usually smaller, and in an alloy it also counts how the atoms share the space.", "Our own script averages the atoms' charges, and gives any maximum of the density on a bond between two like atoms of a non-metal or metalloid to those atoms.", "The remaining notes are on the crystal's structure and ground state.", "In a crystal of molecules, the gap in r²SCAN+rVV10 was typically 35 to 45% narrower than by G₀W₀ in our tests."], "structure": {"cell": {"a": 9.348, "b": 5.039, "c": 12.644, "beta": 110.97}, "sites": [["C", "2a", 0.0422, 0.0037, 0.1791], ["C", "2a", 0.0461, 0.6774, 0.317], ["C", "2a", 0.0887, 0.2831, 0.6793], ["C", "2a", 0.0925, 0.6115, 0.8167], ["C", "2a", 0.114, 0.7883, 0.2454], ["C", "2a", 0.1594, 0.5, 0.7453], ["C", "2a", 0.2176, 0.0087, 0.0831], ["C", "2a", 0.2636, 0.6853, 0.2436], ["C", "2a", 0.2934, 0.7898, 0.1423], ["C", "2a", 0.3978, 0.7437, 0.357], ["C", "2a", 0.4152, 0.6847, 0.1162], ["H", "2a", 0.1, 0.5097, 0.3702], ["H", "2a", 0.1434, 0.7823, 0.8685], ["H", "2a", 0.1845, 0.2927, 0.9644], ["H", "2a", 0.2645, 0.5812, 0.7412], ["H", "2a", 0.2604, 0.4682, 0.242], ["H", "2a", 0.3405, 0.0917, 0.9793], ["H", "2a", 0.3681, 0.6746, 0.4278], ["H", "2a", 0.5032, 0.6552, 0.3557], ["O", "2a", 0.0999, 0.1243, 0.1043], ["O", "2a", 0.3428, 0.1582, 0.4124], ["O", "2a", 0.4922, 0.637, 0.6718], ["N", "2a", 0.2452, 0.1286, 0.9986], ["N", "2a", 0.4211, 0.0329, 0.3692], ["N", "2a", 0.4835, 0.0939, 0.9043], ["Br", "2a", 0.1752, 0.1354, 0.5782]], "relaxed_in": "r²SCAN+rVV10", "starting_structure": "a measured one from the Crystallography Open Database"}, "values": {"mean_charges_e": {"C": 0.26, "H": 0.2, "O": -0.73, "N": -0.75, "Br": -0.05}, "charges_of_unlike_sites_e": {"C1": 0.39, "C2": 0.02, "C3": -0.09, "C4": -0.02, "C5": 0.02, "C6": 0.03, "C7": 1.14, "C8": 0.09, "C9": 0.16, "C10": 0.26, "C11": 0.89, "H1": 0.1, "H2": 0.11, "H3": 0.46, "H4": 0.12, "H5": 0.07, "H6": 0.53, "H7": 0.1, "H8": 0.13, "O1": -1.19, "O2": -0.52, "O3": -0.49, "N1": -1.32, "N2": 0.38, "N3": -1.32}, "mean_basin_volumes_Å3": {"C": 9.3, "H": 5.2, "O": 15.9, "N": 15.4, "Br": 36.4}}, "ground_state": {"method": "r²SCAN+rVV10", "program": "our DFT code", "energy_above_hull_meV_per_atom": 414, "magnetic_order": "none"}, "run_times": {"this_property": ["Our DFT code, r²SCAN+rVV10 single point with Bader charges (52 atoms, 80 k-points): 68 s on 16 vCPUs (Intel Xeon)."]}}